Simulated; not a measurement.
{"formula": "RbNbSe3", "space_group": "Cmc2_1", "property": "relaxed structure and formation energy", "method": {"name": "r²SCAN+rVV10", "program": "dft"}, "notes": ["The hull is built from a list of measured and predicted phases of these elements, in the same method. Most of those were relaxed by a learned potential and then loosely by DFT, which in a few left the potential's cell as it was.", "In our tests the cohesive energies of 22 transition metals missed by 0.4 eV per atom on average, and a compound carries its elements' errors in proportion.", "A label such as Se1 counts that element's sites, in the structure's order.", "The formation energy is relative to bcc Rb, bcc Nb and trigonal Se."], "caution": "Some of these results are doubtful; see the notes after them.", "structure": {"cell": {"a": 7.359, "b": 12.558, "c": 6.131}, "sites": [["Rb", "4a", 0, 0.1572, 0], ["Nb", "4a", 0, 0.4694, 0.2246], ["Se", "4a", 0, 0.3398, 0.5291], ["Se", "8b", 0.2453, 0.4109, -0.0094]], "relaxed_in": "r²SCAN+rVV10", "before_relaxation": {"source": "a calculated one from the Open Quantum Materials Database", "space_group": "Cmc2_1", "cell": {"a": 7.445, "b": 13.261, "c": 6.61}, "sites": [["Rb", "4a", 0, 0.1955, 0], ["Nb", "4a", 0, 0.4568, 0.4088], ["Se", "4a", 0, 0.2836, 0.4995], ["Se", "8b", 0.2414, 0.4623, 0.1127]]}}, "values": {"formation_energy_eV_per_atom": -1.124, "energy_above_hull_meV_per_atom": 5, "cohesive_energy_eV_per_atom": 4.27, "band_gap_eV": 0.0, "states_at_fermi_level_per_eV_per_atom": 0.08, "unenhanced_sommerfeld_coefficient_mJ_per_K2_per_mol_of_atoms": 0.18, "density_g_per_cm3": 4.87, "volume_Å3_per_atom": 28.33, "magnetic_order": "none", "dimensions_of_bonding": 3, "is_polar": true, "nearest_neighbours_Å": {"Nb–Se": 2.42, "Rb–Se": 3.62}, "neighbours": {"Rb": "12 Se at 3.62 to 3.97 Å [RbSe₁₂ anticuboctahedron]", "Nb": "6 Se at 2.42 to 2.86 Å and 2 Nb at 3.16 Å [NbSe₆ octahedron, uneven bonds, angles 78 to 104°]", "Se1": "2 Nb at 2.48 and 2.68 Å (75° apart) and 4 Rb (2 at 3.68, 1 at 3.69 and 1 at 3.97 Å)", "Se2": "2 Nb at 2.42 and 2.86 Å (73° apart) and 4 Rb at 3.62 to 3.74 Å"}, "lowest_mixture_of_other_formulas": [{"formula": "Rb3NbSe4", "space_group": "Pnma", "share_of_atoms": 0.533, "formation_energy_eV_per_atom": -1.34, "structure_is_by_analogy": true}, {"formula": "NbSe3", "space_group": "P2_1/m", "share_of_atoms": 0.267, "formation_energy_eV_per_atom": -0.801, "structure_is_from": "the Materials Project"}, {"formula": "NbSe2", "space_group": "P6_3/mmc", "share_of_atoms": 0.2, "formation_energy_eV_per_atom": -1.009, "structure_is_from": "the Materials Project"}], "energy_above_that_mixture_meV_per_atom": 5}, "notes_on_the_results": {"notes": ["DFT reaches this structure both by itself and after a learned potential has taken the relaxation's first steps. No distortion of lower symmetry was looked for, except any that an order of spins or orbitals brings, so the crystal may be unstable against one.", "The states at the Fermi level are averaged over about 0.1 eV. Its bands overlap so little that this average may be what gives it most of them, so they and the Sommerfeld coefficient are only rough.", "The crystal's relaxation moved far from the starting structure.", "Through its 6 Se, Nb shares faces with 2 Nb. That count leaves out Rb.", "Another structure of this formula, one from OQMD in space group Cmc2_1 too, lies 4 meV per atom above the crystal, which counts as a tie, and has nearly the same volume.", "No moments survive from a start with parallel spins.", "It has no gap, as the valence and conduction bands overlap, by at least 0.04 eV.", "Its bands, in r²SCAN+rVV10, touch or overlap only slightly, and that functional can close a real gap."], "on_the_method": {"known_error": "On compounds with a large volume per atom in our tests, it missed measured formation enthalpies by 0.06 eV per atom and volumes by 1.7% on average. Its competing phases and elements may have used any of our builds. Put on one zero, their energies agreed within 0.13 meV per atom in nine of ten, but about one magnetic run in fifty ended in another state."}}, "run_times": {"relaxation_and_ground_state": ["The learned potential PET-MAD, first guess at the structure, which DFT may not use (10 atoms): 12 s on 4 vCPUs (Intel Xeon).", "r²SCAN+rVV10 single point, 2 runs (10 atoms, 36 k-points, spin-polarised): 7 to 13 s each on 16 vCPUs.", "r²SCAN+rVV10 single point, 6 runs (10 atoms): from 9 s (48 k-points, light settings) to 36 s (336 k-points) on 4 vCPUs (Intel Xeon), summing to 2.5 min.", "r²SCAN+rVV10 relaxation, 4 runs (10 atoms): from 11 s (75 k-points, 2 steps) to 72 s (72 k-points, 14 steps) on 4 vCPUs, summing to 2.8 min.", "r²SCAN+rVV10 single point with band energies, 3 runs (10 atoms, 160 k-points): from 35 s (bands at 27 k-points) to 68 s (bands at 138 k-points) on 4 vCPUs (Intel Xeon), summing to 2.3 min.", "r²SCAN+rVV10 single point with band energies (10 atoms, 160 k-points, bands at 445 k-points): 23 s on 16 vCPUs (AMD EPYC).", "Together these used 43 vCPU-minutes."]}}